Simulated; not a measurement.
{"formula": "La2Se3", "space_group": "R-3c", "property": "band gap", "method": {"name": "HSE06, without phonons or spin–orbit coupling, but for the values that name the coupling", "program": "dft", "known_error": "In our tests on 150 semiconductors to which it gave 1 to 4 eV, HSE06 missed the measured gap by 0.3 eV on average, and was up to about 1 eV too narrow in ionic ones."}, "notes": ["HSE06's band edges were sought on its k-mesh, at points where the ground state's bands lie at or near their edges, and where its own levels pointed to a narrower gap. So a place that symmetry doesn't fix is usually taken from those bands, and is only rough.", "In our tests on 16 gaps under 4 eV, HSE06 with the coupling was 0.2 eV narrower than measured on average, and it can be 1 eV narrower in an ionic crystal.", "Coordinates of k are in the reciprocal axes of the conventional cell."], "caution": "The crystal's structure or ground state is in some doubt; see the notes after the results.", "values": {"band_gap_eV": 3.12, "gap_type": "indirect", "valence_top_at": "Γ", "conduction_bottom_at": "near k = (0.29, 0.29, 0)", "least_direct_gap_eV": 3.22, "least_direct_gap_at": "near k = (0.29, 0.29, 0)", "band_gap_with_spin_orbit_eV": 3.04}, "measured": ["Measured on La2Se3 (I-43d): band gap 2.3 eV."], "structure": {"cell": {"a": 7.622, "c": 19.794}, "sites": [["La", "12c", 0, 0, 0.1457], ["Se", "18e", 0.2946, 0, 0.25]], "relaxed_in": "r²SCAN+rVV10", "starting_structure": "a calculated one from the Alexandria database"}, "ground_state": {"method": "r²SCAN+rVV10", "program": "dft", "energy_above_hull_meV_per_atom": 110, "band_gap_eV": 2.68, "magnetic_order": "none"}, "notes_on_the_results": {"notes": ["The gap with spin–orbit coupling is HSE06's, less the 0.08 eV that the coupling takes from the gap in r²SCAN on this structure.", "The remaining notes are on the crystal's structure and ground state.", "The crystal lies 110 meV per atom above another structure of this formula, one built by analogy with a form of Pm₂Se₃, in space group Pnma."]}, "run_times": {"this_property": ["HSE06 single point with band energies (10 atoms, 3×3×3 k-mesh, bands at 6 k-points): 38 s on 16 vCPUs (Intel Xeon).", "r²SCAN single point, 2 runs (10 atoms): 5 s (3×3×3 k-mesh) and 10 s (5×5×5 k-mesh) on 4 vCPUs (Intel Xeon).", "r²SCAN single point with band energies, 3 runs (10 atoms, 3×3×3 k-mesh): from 6 s (bands at 11 k-points) to 25 s (bands at 40 k-points) on 4 vCPUs (Intel Xeon), summing to 53 s.", "r²SCAN+SOC single point with band energies (10 atoms, 3×3×3 k-mesh, with a search for the band edges over many further k-points): 6 s on 16 vCPUs (AMD EPYC).", "Together these used 16 vCPU-minutes.", "Of these, the runs added for a study of the band edges with spin–orbit coupling (methods run: r²SCAN, r²SCAN+SOC) used 6.1 vCPU-minutes.", "A calculation may also rest on runs that weren't added for it."]}}